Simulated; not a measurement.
{"formula": "TiCr2B2", "space_group": "I4/mmm", "property": "magnetic ground state among collinear orders", "method": {"name": "r²SCAN", "program": "dft", "known_error": "On metals of V to Ni other than oxides and halides in our tests, it told rightly whether a magnet has a net moment or is an antiferromagnet in 82 of 96, made strong magnets' net moments 14% too large on average, and gave moments to 13 of 22 that have no magnetic order. Its competing phases and elements may have used any of our builds. Put on one zero, their energies agreed within 0.13 meV per atom in nine of ten, but about one magnetic run in fifty ended in another state."}, "notes": ["r²SCAN puts the magnetic metals Cr, Fe and Co too low in energy beside many of their compounds, so one that has been made can seem unstable, most of all where that element is among its competing phases."], "values": {"magnetic_order": "none", "kind_of_order_is_decided_in_this_method": true, "net_moment_μB_per_formula_unit": 0.0}, "structure": {"cell": {"a": 3.251, "c": 9.387}, "sites": [["Ti", "2a", 0, 0, 0], ["Cr", "4d", 0, 0.5, 0.25], ["B", "4e", 0, 0, 0.409]], "relaxed_in": "r²SCAN", "starting_structure": "a guess, made by putting other elements into a structure that a learned potential had relaxed, and scaling its cell"}, "ground_state": {"method": "r²SCAN", "program": "dft", "energy_above_hull_meV_per_atom": 211}, "notes_on_the_results": {"notes": ["No lower state came from starting with parallel or opposed spins."]}}